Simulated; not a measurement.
{"formula": "Sc5Au4Al", "space_group": "P4/mmm", "property": "electric field gradients and quadrupole couplings", "method": {"name": "r²SCAN", "program": "dft", "known_error": "These runs use's own PAW data, which differ from the ground state's."}, "notes": ["The gradients are for atoms at rest. Vzz is the tensor's principal value of largest size. A coupling is the size of eQVzz/h, for the isotope's tabulated quadrupole moment Q (Stone, IAEA, INDC(NDS)-0833, 2021). A site's number counts its element's sites in the structure's order.", "Spin–orbit coupling is left out, which can move the gradients at and beside Au. In our tests it moved some heavy elements' by next to nothing, and Bi's in Bi₂Se₃ by over half."], "caution": "Some of these results are doubtful; see the notes after them.", "values": {"sites": {"Sc1": {"Vzz_1e21_V_per_m2": 0.14, "asymmetry": 0.0, "isotope": "45Sc", "quadrupole_coupling_size_MHz": 0.718, "highest_NQR_line_MHz": 0.154}, "Sc2": {"Vzz_1e21_V_per_m2": -0.53, "asymmetry": 0.0, "isotope": "45Sc", "quadrupole_coupling_size_MHz": 2.82, "highest_NQR_line_MHz": 0.604}, "Sc3": {"Vzz_1e21_V_per_m2": 0.52, "asymmetry": 0.0, "isotope": "45Sc", "quadrupole_coupling_size_MHz": 2.76, "highest_NQR_line_MHz": 0.591}, "Au1": {"Vzz_1e21_V_per_m2": -0.48, "asymmetry": 0.0, "Vzz_axis": "along c", "isotope": "197Au", "quadrupole_coupling_size_MHz": 6.31, "highest_NQR_line_MHz": 3.16}, "Au2": {"Vzz_1e21_V_per_m2": -4.05, "asymmetry": 0.0, "Vzz_axis": "along c", "isotope": "197Au", "quadrupole_coupling_size_MHz": 53.6, "highest_NQR_line_MHz": 26.8}, "Al": {"Vzz_1e21_V_per_m2": -0.36, "asymmetry": 0.0, "isotope": "27Al", "quadrupole_coupling_size_MHz": 1.28, "highest_NQR_line_MHz": 0.384}}}, "structure": {"cell": {"a": 3.378, "c": 16.998}, "sites": [["Sc", "1a", 0, 0, 0], ["Sc", "2g", 0, 0, 0.2001], ["Sc", "2g", 0, 0, 0.3987], ["Au", "2h", 0.5, 0.5, 0.0986], ["Au", "2h", 0.5, 0.5, 0.3049], ["Al", "1d", 0.5, 0.5, 0.5]], "relaxed_in": "r²SCAN", "starting_structure": "a calculated one from the Alexandria database"}, "ground_state": {"method": "r²SCAN", "program": "dft", "energy_above_hull_meV_per_atom": 27, "magnetic_order": "none"}, "notes_on_the_results": {"notes": ["At Au1, a coarser mesh of k-points changes the gradient by 12%.", "By Löwdin's projections in the DFT code, Au1's d orbitals hold 9.60 electrons, and dxy + dx²−y² − (dxz + dyz)/2 − dz² is 0.00, with z along the axis of Vzz; Au2's d orbitals hold 9.59 electrons, and dxy + dx²−y² − (dxz + dyz)/2 − dz² is 0.00, with z along the axis of Vzz. These counts move charge from anions to cations, so they compare only between sites with like neighbours, and to about 0.03 electron. A positive imbalance makes Vzz more positive, but uneven p orbitals, which aren't counted, often outweigh it.", "The gradient at Au1 and Au2 is less sure than the known error says. Those of linear gold(I) were 11 to 38% too small, and those of square-planar gold(III) up to 1.9 mm/s off, most of all where the measured one is near zero.", "At Sc1, Sc2, Sc3 and Al, a coarser mesh of k-points may change the gradient by up to a quarter, or by 0.04 × 10²¹ V/m² where it is small."]}, "run_times": {"this_property": ["r²SCAN single point with electric field gradients (10 atoms, 2,028 k-points): 66 s on 4 vCPUs (Intel Xeon).", "r²SCAN single point with electric field gradients on a coarser k-mesh as a check (10 atoms, 1,014 k-points): 1.9 min on 4 vCPUs (Intel Xeon).", "r²SCAN single point (10 atoms, 484 k-points): 30 s on 4 vCPUs (AMD EPYC).", "Together these used 14 vCPU-minutes."]}}